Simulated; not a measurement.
{"formula": "Co4GaS8", "space_group": "F-43m", "property": "band gap", "method": {"name": "HSE06, without phonons or spin–orbit coupling", "program": "dft", "known_error": "In our tests HSE06 closed several narrow gaps, of up to 0.3 eV, and an optical one of 0.75 eV. A zero can also be false where the real crystal has a lower symmetry."}, "notes": ["The calculation keeps the crystal's symmetry, so it could miss a gap that needs orbitals or charges to order, or atoms to pair."], "caution": "Some of these results are doubtful; see the notes after them.", "structure": {"cell": {"a": 9.529}, "sites": [["Co", "16e", 0.3793, 0.3793, 0.3793], ["Ga", "4a", 0, 0, 0], ["S", "16e", 0.1383, 0.1383, 0.1383], ["S", "16e", 0.6109, 0.6109, 0.6109]], "relaxed_in": "r²SCAN", "starting_structure": "a guess, made by putting other elements into a structure that a learned potential had relaxed, and scaling its cell"}, "values": {"band_gap_eV": 0.0}, "ground_state": {"method": "r²SCAN", "program": "dft", "energy_above_hull_meV_per_atom": 42, "band_gap_eV": 0.0, "magnetic_order": "ferromagnetic", "kind_of_order_is_decided_in_this_method": false}, "notes_on_the_results": {"notes": ["HSE06 loses the moments that r²SCAN has, so its result is for a state without any.", "The remaining notes are on the crystal's structure and ground state.", "The magnetic order is undecided, since the lowest states are too close to rank with confidence. DFT often gives a metal weak moments that the real one lacks, so this one's may not be real.", "The ground state's Fermi level lies less than 0.1 eV below a gap of about 0.8 eV, with 1 hole between them for every 13 atoms."]}, "run_times": {"this_property": ["HSE06 single point with band energies, 2 runs (13 atoms, 4×4×4 k-mesh, bands at 4 k-points, spin-polarised): 68 to 71 s each on 16 vCPUs (AMD EPYC).", "PBEsol+U single point (13 atoms, 16 k-points, spin-polarised): 7 s on 4 vCPUs (AMD EPYC).", "HSE06 single point (13 atoms, 4×4×4 k-mesh, spin-polarised): 40 s on 16 vCPUs (AMD EPYC).", "Together these used 48 vCPU-minutes."]}}